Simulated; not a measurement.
{"formula": "HgWO4", "space_group": "C2/c", "property": "surface energy and band edges", "of": {"face": "(1 1 1)", "termination": "O, with O at 0.55 Å and O at 0.74 Å beneath it as cut"}, "method": {"name": "r²SCAN on a slab, with HSE06 for the band edges that are marked so", "program": "dft", "known_error": "In our tests on ten faces, ionisation energies were on average 0.4 eV off in HSE06 and 0.8 in r²SCAN, and up to 1.1 and 1.7 too low (MgO), and seven faces' affinities 0.3 and 0.4 eV off on average, and up to 0.9 and 1.2; the surface energy is untested."}, "notes": ["The slab is bare and stoichiometric. A learned potential (PET-OMat) chose its cut and starting positions, from which r²SCAN relaxed it, with its middle held. A reconstruction may have been missed.", "The values leave out spin–orbit coupling.", "The remaining notes are on the crystal's structure and ground state.", "The gap in r²SCAN is typically 20 to 30% too narrow, by our tests."], "values": {"surface_energy_J_per_m2": 0.39, "ionisation_energy_eV": 7.64, "electron_affinity_eV": 4.92, "ionisation_energy_hse06_eV": 8.26, "electron_affinity_hse06_eV": 4.51, "gap_at_face_eV": 2.72, "tensile_surface_stress_averaged_over_directions_N_per_m": 1.0, "outer_atoms_move_out_from_slab_middle_A": {"O": 0.07}}, "structure": {"cell": {"a": 11.376, "b": 6.074, "c": 5.146, "beta": 112.59}, "sites": [["Hg", "4c", 0.25, 0.25, 0], ["W", "4e", 0, 0.1879, 0.25], ["O", "8f", 0.0962, 0.0918, 0.0301], ["O", "8f", 0.1152, 0.3649, 0.4734]], "relaxed_in": "r²SCAN", "starting_structure": "a measured one from the Crystallography Open Database", "slab": {"atoms": 72, "thickness_A": 19.4, "surface_cell": {"a": 6.45, "b": 7.96, "gamma": 98.1}}}, "ground_state": {"method": "r²SCAN", "program": "dft", "energy_above_hull_meV_per_atom": 0, "magnetic_order": "none"}, "notes_on_the_results": {"notes": ["The cut breaks 3.9 W–O (2.23 Å) bonds per nm², besides 11.8 Hg–O (2.64 to 2.77 Å) contacts, for the two new faces together."]}, "run_times": {"this_property": ["The learned potential PET-OMat, first guess at the structure, which DFT may not use (12 atoms): 10 s on 4 vCPUs (AMD EPYC).", "The learned potential PET-OMat, screening and relaxations of candidate slabs, 3 runs (at most 128 atoms): from 1.9 min (1 face) to 16 min (12 faces) on 16 vCPUs (AMD EPYC), summing to 22 min.", "r²SCAN relaxation in a fixed cell, 6 runs (cell with vacuum): from 27 s (48 atoms, 9 k-points, 7 steps) to 1.9 min (120 atoms, 6 k-points, 7 steps) on 16 vCPUs, summing to 6.8 min.", "r²SCAN single point, 9 runs (cell with vacuum): from 12 s (48 atoms, 4 k-points) to 2.1 min (120 atoms, 8 k-points) on 16 vCPUs, summing to 5.5 min.", "r²SCAN single point, 3 runs: from 10 s (12 atoms, 96 k-points) to 32 s (24 atoms, 48 k-points) on 4 vCPUs (Intel Xeon), summing to 73 s.", "r²SCAN single point with band energies, 3 runs (cell with vacuum): from 78 s (72 atoms, 8 k-points, bands at 17 k-points) to 3.1 min (120 atoms, 8 k-points, bands at 17 k-points) on 16 vCPUs (Intel Xeon), summing to 6.2 min.", "r²SCAN single point with band energies, 2 runs (12 atoms, bands at 1 k-point): 9 s (48 k-points) and 10 s (60 k-points) on 4 vCPUs (Intel Xeon).", "HSE06 single point with band energies (12 atoms, 60 k-points, bands at 5 k-points): 34 s on 16 vCPUs (Intel Xeon).", "HSE06 single point, 3 runs (4 k-points, cell with vacuum): from 57 s (48 atoms) to 2.7 min (72 atoms) on 16 vCPUs, summing to 4.6 min.", "Together these used 12 vCPU-hours.", "These runs were for 3 cuts of its faces together."]}}